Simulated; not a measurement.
{"formula": "RbNaTeF6", "space_group": "P312", "property": "Bader charges", "method": {"name": "r²SCAN, with Bader's analysis of the density", "program": "our DFT code", "known_error": "In our tests on over 100 crystals, our DFT code's and VASP's mean charges of an element differed by 0.01 e in the median, and by about 0.3 e at most, in perchlorates, where our DFT code's match a calculation with all the electrons."}, "notes": ["A Bader charge is not an oxidation state: in a salt it's usually smaller, and in an alloy it also counts how the atoms share the space.", "Our own script averages the atoms' charges, and gives any maximum of the density on a bond between two like atoms of a non-metal or metalloid to those atoms.", "The values leave out spin–orbit coupling.", "The remaining notes are on the crystal's structure and ground state.", "The gap of a halide in r²SCAN is typically 25 to 35% too narrow, by our tests.", "With spin–orbit coupling a gap in r²SCAN is usually too narrow, so it needn't be nearer the real one than the gap without."], "values": {"mean_charges_e": {"Rb": 0.93, "Na": 0.91, "Te": 2.74, "F": -0.76}, "mean_basin_volumes_Å3": {"Rb": 28.0, "Na": 8.3, "Te": 13.5, "F": 18.6}}, "structure": {"cell": {"a": 5.921, "c": 5.852}, "sites": [["Rb", "1a", 0, 0, 0], ["Na", "1d", "1/3", "2/3", 0.5], ["Te", "1f", "2/3", "1/3", 0.5], ["F", "6l", 0.3882, 0.0277, 0.6973]], "relaxed_in": "r²SCAN", "starting_structure": "a calculated one from the Alexandria database"}, "ground_state": {"method": "r²SCAN", "program": "our DFT code", "energy_above_hull_meV_per_atom": 99, "magnetic_order": "none"}, "notes_on_the_results": {"notes": ["The basins leave out 9% of the cell, where the density is under 0.001 electrons per bohr³."]}, "run_times": {"this_property": ["Our DFT code, r²SCAN single point with Bader charges (9 atoms, 7×7×7 k-mesh): 19 s on 4 vCPUs (Intel Xeon)."]}}